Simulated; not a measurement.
{"formula": "Ag2MgSnS4", "space_group": "I-4", "property": "Seebeck coefficient against doping and temperature", "of": {"carriers": "electrons"}, "method": {"name": "Boltzmann equation at a constant relaxation time, on HSE06's bands with spin–orbit coupling, as our own script fitted them to its levels and r²SCAN's", "program": "The DFT code and BoltzTraP2 26.3.1"}, "notes": ["BoltzTraP2 interpolated the bands from 180 k-points that symmetry leaves distinct, and misses further points near the edges by about 1 meV.", "Each mass is that of one parabolic band with as many electrons and the same conductivity or Seebeck coefficient.", "The values without an axis are for grains of all orientations side by side.", "While one sign of carrier conducts, the coefficient depends on how the relaxation time changes with energy, and not on its length. The second set of values has scattering in proportion to the density of states, which in doped crystals missed measurements by more, nearly always falling short, and sometimes had the wrong sign.", "The highest power factor is sought among the dopings of 10¹⁷ to 10²¹ per cm³ that give the coefficient the carriers' own sign, and leave the Fermi level within 0.5 eV of the gap.", "Doping only moves the Fermi level in the static crystal's bands, which is crude at 10²¹ per cm³. Phonon drag and polarons are left out, and whether the crystal can be so doped or so heated isn't calculated.", "The remaining notes are on the crystal's structure and ground state.", "r²SCAN puts Cu's and Ag's filled d levels too high, so such a compound's gap is typically 0.6 to 1.1 eV too narrow, and can close."], "caution": "Some of these results are doubtful; see the notes after them.", "structure": {"cell": {"a": 5.84, "c": 11.214}, "sites": [["Ag", "2a", 0, 0, 0], ["Ag", "2c", 0, 0.5, 0.25], ["Mg", "2b", 0, 0, 0.5], ["Sn", "2d", 0, 0.5, 0.75], ["S", "8g", 0.2306, 0.254, 0.6254]], "relaxed_in": "r²SCAN", "starting_structure": "a calculated one from the Alexandria database"}, "values": {"net_doping_per_cm3": [1e+18, 1e+19, 1e+20, 1e+21], "seebeck_coefficient_microvolt_per_K": {"300 K": [-303, -128, -35, null], "600 K": [-394, -205, -69, null], "900 K": [-450, -258, -101, null]}, "seebeck_coefficient_with_scattering_by_density_of_states_microvolt_per_K": {"300 K": [-251, -88, -12, null], "600 K": [-338, -154, -28, null], "900 K": [-390, -199, -46, null]}, "seebeck_coefficient_by_axis_microvolt_per_K": {"a": {"300 K": [-303, -128, -35, null], "600 K": [-394, -206, -69, null], "900 K": [-451, -258, -101, null]}, "c": {"300 K": [-302, -128, -35, null], "600 K": [-394, -205, -69, null], "900 K": [-450, -257, -100, null]}}, "conductivity_over_relaxation_time_1e18_per_ohm_m_s": {"300 K": [0.12, 1.1, 9.0, null], "600 K": [0.11, 1.1, 8.8, null], "900 K": [0.1, 1.0, 8.4, null]}, "conductivity_over_relaxation_time_by_axis_1e18_per_ohm_m_s": {"a": {"300 K": [0.12, 1.1, 8.9, null], "600 K": [0.11, 1.1, 8.7, null], "900 K": [0.1, 0.99, 8.3, null]}, "c": {"300 K": [0.12, 1.2, 9.2, null], "600 K": [0.11, 1.1, 8.9, null], "900 K": [0.1, 1.0, 8.5, null]}}, "fermi_level_above_the_conduction_band_bottom_eV": {"300 K": [-0.02, 0.06, 0.3, null], "600 K": [-0.11, 0.03, 0.29, null], "900 K": [-0.21, -0.02, 0.27, null]}, "conductivity_mass_in_electron_masses": {"300 K": [0.24, 0.25, 0.31, null], "600 K": [0.25, 0.26, 0.32, null], "900 K": [0.28, 0.28, 0.34, null]}, "seebeck_mass_in_electron_masses": {"300 K": [0.22, 0.23, 0.25, null], "600 K": [0.23, 0.23, 0.25, null], "900 K": [0.24, 0.24, 0.26, null]}, "highest_power_factor_over_relaxation_time_1e10_W_per_m_K2_s": {"300 K": 1.9, "600 K": 5.1, "900 K": 9.0}, "doping_at_that_power_factor_per_cm3": {"300 K": 9e+18, "600 K": 3e+19, "900 K": 5e+19}, "seebeck_coefficient_at_that_power_factor_microvolt_per_K": {"300 K": -136, "600 K": -138, "900 K": -140}, "gap_of_these_bands_eV": 1.94}, "ground_state": {"method": "r²SCAN", "program": "dft", "energy_above_hull_meV_per_atom": 5, "magnetic_order": "none"}, "notes_on_the_results": {"notes": ["The bands are r²SCAN's, corrected by a fit to HSE06's own levels at 53 k-points. Near the edges the fit misses a point that is left out of it by about 1 meV, on average.", "The bands have a gap of 1.94 eV, against a gap of 1.25 eV in r²SCAN with spin–orbit coupling.", "Within 0.3 eV of their bottom, the conduction bands have minima at Γ (one valley).", "A null Seebeck coefficient at one doping is where the Fermi level would lie over 0.5 eV beyond the gap, which wasn't calculated."], "on_the_method": {"known_error": "In our only tests with gaps over 1 eV in r²SCAN, on three oxides and TiCoSb, whose gaps reach 2.2 eV, it fell short of all 14 measured coefficients, typically by a third."}}, "run_times": {"this_property": ["r²SCAN+SOC single point with band energies, 5 runs (8 atoms, 4×4×4 k-mesh): from 11 s (bands at 11 k-points) to 47 s (bands at 90 k-points) on 16 vCPUs (AMD EPYC), summing to 1.8 min.", "r²SCAN+SOC single point with band energies (8 atoms, 4×4×4 k-mesh, bands at 5 k-points): 27 s on 4 vCPUs (AMD EPYC).", "Gaussian-process model of a hybrid's correction to the bands, 3 runs: 2 s each on 4 vCPUs (AMD EPYC), summing to 6 s.", "HSE06+SOC single point with band energies, 2 runs (8 atoms, 16 k-points, light settings): 1.9 min (bands at 28 k-points) and 2.3 min (bands at 20 k-points) on 16 vCPUs (AMD EPYC).", "BoltzTraP2, band interpolation and Boltzmann transport (8 atoms, 12 bands, 180 irreducible k-points): 7 s on 4 vCPUs (AMD EPYC).", "BoltzTraP2, band interpolation and search for valleys (8 atoms, 12 bands, 180 irreducible k-points): 3 s on 4 vCPUs (AMD EPYC).", "Together these used 99 vCPU-minutes."]}}